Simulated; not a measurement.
{"formula": "ScZr2NiCu2Al3", "space_group": "Amm2", "property": "orbital make-up of the electronic states", "method": {"name": "r²SCAN, with Löwdin's projections of the states", "program": "our DFT code", "known_error": "In our tests on 61 crystals, our DFT code and VASP agreed within 0.05 eV on a centre and 1 point on a share nine times in ten, but another choice of orbitals often changes a share by 10 to 60% of itself, and typically moves a centre by 0.1 eV, or by 0.3 for an early metal's d and 0.7 for a metal's p."}, "notes": ["Our DFT code projects the states on free atoms' orbitals, made orthogonal by Löwdin's method, and our own script averages over energy, so counts and shares are approximate.", "A shell's centre is the mean energy of the middle 80% of its filled states, over all its element's atoms, and its marks are the means around their 10% and 90% points. Its count includes its share of the bonds, so a formally empty shell has one too.", "Energies are from the Fermi level, and states are counted down to −12 eV, or −17 for Sc 3d, Zr 4d and Al 3p. A shell may have gaps between its marks, so its centre is a mean and needn't be a level. Weight in a distant band can pull a mark far out, and the centre too.", "Densities of states are of both spins, and are converged to about 5%, except beside narrow peaks and in dips. Those at the Fermi level are averaged over about 0.1 eV, so beside a steep edge they take in its tail.", "The rest of the states lies in shells that aren't named, such as most elements' outer s, or in no orbital, as between the atoms. Most metals' empty p shells aren't projected on, so their neighbours' counts and shares take in part of that weight.", "The d shell of Sc is wide enough to take in part of the neighbours' states, so its weight in the filled states and at the Fermi level can be too high."], "structure": {"cell": {"a": 3.981, "b": 11.213, "c": 6.561}, "sites": [["Sc", "2a", 0, 0, 0], ["Zr", "4d", 0, 0.2045, 0.3846], ["Ni", "2a", 0, 0, 0.5929], ["Cu", "4e", 0.5, 0.1658, 0.0912], ["Al", "2b", 0.5, 0, 0.3511], ["Al", "4e", 0.5, 0.1217, 0.711]], "relaxed_in": "r²SCAN", "starting_structure": "a calculated one from the Open Quantum Materials Database"}, "values": {"filled_shells": {"Sc 3d": {"electrons_per_atom": 1.8, "centre_eV": -1.78, "lower_mark_eV": -4.6, "upper_mark_eV": -0.2}, "Zr 4d": {"electrons_per_atom": 3.2, "centre_eV": -1.89, "lower_mark_eV": -4.8, "upper_mark_eV": -0.2}, "Ni 3d": {"electrons_per_atom": 8.9, "centre_eV": -2.28, "lower_mark_eV": -3.2, "upper_mark_eV": -1.1}, "Cu 3d": {"electrons_per_atom": 9.6, "centre_eV": -3.52, "lower_mark_eV": -4.0, "upper_mark_eV": -2.7}, "Al 3p": {"electrons_per_atom": 2.6, "centre_eV": -2.87, "lower_mark_eV": -6.2, "upper_mark_eV": -0.5}}, "states_at_the_fermi_level_per_eV_per_atom": 0.58, "mean_states_per_eV_per_atom_in_ranges_from_the_fermi_level": {"−1.5 to 0 eV": 0.72, "−0.3 to 0 eV": 0.77, "0 to 0.3 eV": 0.51, "0 to 1.5 eV": 0.53}, "shares_at_the_fermi_level_percent": {"Zr 4d": 39, "Al 3p": 19, "Sc 3d": 17, "Ni 3d": 6, "Cu 3d": 6, "the rest": 13}, "states_at_the_fermi_level_per_eV_per_atom_of_its_element": {"Sc 3d": 0.87, "Zr 4d": 1.04, "Ni 3d": 0.3, "Cu 3d": 0.15, "Al 3p": 0.34}}, "ground_state": {"method": "r²SCAN", "program": "our DFT code", "energy_above_hull_meV_per_atom": 4, "magnetic_order": "none"}, "notes_on_the_results": {"notes": ["Within 1.5 eV of the Fermi level the density of states, per eV and atom and averaged over about 0.1 eV, is highest (0.91) at +1.40 eV. Within 1.5 eV of the Fermi level it is lowest (0.25) at +0.45 eV."]}, "run_times": {"this_property": ["Our DFT code, r²SCAN single point with density of states (9 atoms, 441 k-points, 2,448-point k-mesh for the density of states): 43 s on 16 vCPUs (AMD EPYC)."]}}